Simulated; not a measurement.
{"formula": "AgNbO(SeO3)2", "space_group": "Cmcm", "property": "surface energy and band edges", "of": {"face": "(1 0 0)", "termination": "Se, with O at 0.71 Å beneath it as cut"}, "method": {"name": "r²SCAN+rVV10 on a slab, with HSE06 for the band edges that are marked so", "program": "dft", "known_error": "In our tests on ten faces, ionisation energies were on average 0.4 eV off in HSE06 and 0.8 in r²SCAN, and up to 1.1 and 1.7 too low (MgO), and seven faces' affinities 0.3 and 0.4 eV off on average, and up to 0.9 and 1.2; the surface energy is untested."}, "notes": ["Layers, chains or molecules can stay where the learned potential left them, with forces under the limit, so the outer atoms' moves are unsure.", "The cut breaks no bond between nearest neighbours.", "The slab is bare and stoichiometric. A learned potential (PET-OMat) chose its cut and starting positions, from which r²SCAN+rVV10 relaxed it, with its middle held. A reconstruction may have been missed.", "The remaining notes are on the crystal's structure and ground state.", "r²SCAN+rVV10 puts Cu's and Ag's filled d levels too high, so such a compound's gap is typically 0.8 to 1.5 eV too narrow, and can close."], "values": {"surface_energy_J_per_m2": 0.31, "cleavage_energy_meV_per_A2": 39.1, "ionisation_energy_eV": 5.05, "electron_affinity_eV": 3.27, "ionisation_energy_hse06_eV": 5.83, "electron_affinity_hse06_eV": 2.95, "gap_at_face_eV": 1.78, "tensile_surface_stress_averaged_over_directions_N_per_m": 0.2, "outer_atoms_move_out_from_slab_middle_A": {"Se": -0.06}}, "structure": {"cell": {"a": 10.691, "b": 7.748, "c": 7.288}, "sites": [["Ag", "4a", 0, 0, 0], ["Nb", "4b", 0, 0.5, 0], ["Se", "8g", 0.2127, 0.2351, 0.25], ["O", "4c", 0, 0.5829, 0.25], ["O", "8g", 0.1462, 0.0406, 0.25], ["O", "16h", 0.1318, 0.3287, 0.0665]], "relaxed_in": "r²SCAN+rVV10", "starting_structure": "a measured one from the Crystallography Open Database", "slab": {"atoms": 66, "thickness_A": 16.0, "surface_cell": {"a": 7.29, "b": 7.75, "gamma": 90.0}}}, "ground_state": {"method": "r²SCAN+rVV10", "program": "dft", "energy_above_hull_meV_per_atom": 0, "magnetic_order": "none"}, "run_times": {"this_property": ["The learned potential PET-OMat, first guess at the structure, which DFT may not use (22 atoms): 17 s on 4 vCPUs (Intel Xeon).", "The learned potential PET-OMat, screening and relaxations of candidate slabs, 3 runs (at most 128 atoms): from 3.9 min (1 face) to 10 min (12 faces) on 16 vCPUs (AMD EPYC), summing to 20 min.", "r²SCAN+rVV10 relaxation in a fixed cell, 6 runs (cell with vacuum): from 32 s (44 atoms, 9 k-points, 7 steps) to 3.8 min (132 atoms, 6 k-points, 9 steps) on 16 vCPUs (Intel Xeon), summing to 8.9 min.", "r²SCAN+rVV10 single point, 7 runs (cell with vacuum): from 14 s (44 atoms, 9 k-points) to 49 s (88 atoms, 2 k-points) on 16 vCPUs, summing to 3.6 min.", "r²SCAN+rVV10 single point, 5 runs: from 8 s (22 atoms, 48 k-points) to 52 s (44 atoms, 4 k-points, cell with vacuum) on 4 vCPUs, summing to 1.9 min.", "r²SCAN+rVV10 single point with band energies, 3 runs (cell with vacuum): from 37 s (66 atoms, 9 k-points, bands at 16 k-points) to 5.8 min (132 atoms, 6 k-points, bands at 14 k-points) on 16 vCPUs (Intel Xeon), summing to 8.3 min.", "r²SCAN+rVV10 single point with band energies, 2 runs (22 atoms, bands at 1 k-point): 7 s (36 k-points) and 8 s (48 k-points) on 4 vCPUs (AMD EPYC).", "HSE06 single point (22 atoms, 48 k-points): 27 s on 16 vCPUs (AMD EPYC).", "HSE06 single point, 3 runs (cell with vacuum): from 47 s (44 atoms, 4 k-points) to 1.7 min (88 atoms, 2 k-points) on 16 vCPUs (Intel Xeon), summing to 3.8 min.", "Together these used 12 vCPU-hours.", "These runs were for 3 cuts of its faces together."]}}